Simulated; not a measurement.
{"film": "amorphous In–Ga–Zn oxide (In:Ga:Zn = 3:1:1)", "defect": "an added H₂ molecule", "series": "H₂ molecules in amorphous In–Ga–Zn oxide (In:Ga:Zn = 3:1:1), from site to site", "method": "Plane-wave PAW DFT in our DFT code, at the one k-point (¼, ¼, ¼) and at the film's own fixed lattice. r²SCAN found the structures, with the middle of a smooth cutoff at 330 eV in the searches and then at 540 eV. HSE06, DD-PBE0 and HISS are single points at those structures, at 510 eV. DD-PBE0 has 1/ε∞ = 0.26 of exact exchange, by the film's calculated ε∞, and HISS is a double range-separated hybrid. An even number of electrons was relaxed without spin, and then tested for a lower magnetic state in r²SCAN, but in the hybrids only at saddles with a narrow gap. \"HSE06, relaxed\" is no single point, but has each structure converged again in HSE06. At each charge DFT relaxed starting structures about the site, and for a full shell that stayed there a learned potential proposed more. The lowest form at the site was taken, which needn't be the lowest in the cell. Where hops were searched, it then settled, step by step, into any lower minimum that it reaches with its electrons kept, either over less than 0.2 eV or, if that minimum is no hop away, by a way no higher than its lowest hop. Values are for the settled form unless they say otherwise. Only intact H₂ was searched, and a split pair may lie lower. Its turning is treated as a harmonic vibration, which is crude in a wide void. A formation energy has the Fermi level at the conduction edge, counts O from ½O₂ and H from ½H₂ at rest, and has Kumagai and Oba's correction for a charge's images. A level (q/q′) is the Fermi level at which those charges tie. Levels are counted from the same method's conduction edge in the perfect cell, with its atoms at rest, so a negative one is in the gap and a positive one in the band. That edge is at Γ, from a 2×2×2 mesh. Electrons that spread over more than a quarter of the atoms are the band's, and give no value. Atoms' shares and charges, lengths and harmonic wavenumbers are r²SCAN's. A free energy adds the ideal gas and three modes for each atom that comes or goes, and no other change in the film's vibrations or edges. To see whether the glass itself had relaxed, each full shell's form was undone, with any missing O put back in the best of up to 25 holes. A form one hop away wasn't, and may include such a gain. It's the end of one of the lowest few hops, and others may end lower. In, Ga and Zn count as bonded to O within 2.65, 2.35 and 2.5 Å, and to H within 2.45, 2.2 and 2.25. A bond to O is broken or made if it passes that by 0.15 Å on both sides. Coordinates are in Å from the O, the vacant site, the H or the middle of two H.", "film's_making": "The film is modelled by 8 cubic, periodic and stoichiometric cells of 168 atoms, with no surface and no hydrogen of their own. A learned potential cooled each from a melt, at 10 K/ps from 1,900 to 700 K, at no pressure. r²SCAN relaxed the cells to zero pressure, though a cube keeps a shear stress of about 1 GPa, and aged them: it put a vacancy (neutral, and +2) or a proton at each O, or a hydride beside each metal atom, relaxed, undid that and relaxed again, and kept any form that was over 0.04 eV lower with no O–O or metal–metal bond. A wider search can still find lower ones. A sputtered or ALD film isn't made so, and its structure may differ.", "known_errors": "At 34 sites r²SCAN's search was repeated with twice the effort and another seed. Of their 60 forms, 49 kept their energy within 0.05 eV. Seven came out lower, by up to 0.4 eV (about 30% of r²SCAN's gap), and four higher, by up to 0.75. Forms in five compositions were relaxed again in cells eight times as large, in r²SCAN at the lower cutoff and with no new search. Some bare vacancies then gave their electrons to the band, and fell by 0.4 to 1.5 eV (30% of r²SCAN's gap or more), so the small cell can hold forms that a film wouldn't. They were all three neutral ones whose filled level lay within 0.3 eV of the conduction edge, three of 13 from there to 0.7, and seven of nine at +1 within 0.6, but none of 13 deeper forms. With electrons kept at the defect, 39 levels moved by 0.05 eV (root mean square; 4% of that gap), and 81 formation energies by 0.06, but 20 others, in which more than five atoms move over 0.5 Å, by 0.18 (15%). At the same structures, 16 r²SCAN levels differed in VASP by 0.04 eV, and 40 formation energies by 0.07 (root mean squares; 3 and 5% of the gap). From each method's conduction edge, 29 levels lay on average 0.57 eV higher in r²SCAN than in the RPA with G₀W₀'s edge, and 0.40 higher in HSE06 (19 and 14% of G₀W₀'s gap). DD-PBE0's and HISS's differed from the RPA's by 2 and 5% of it (root mean squares), though their gaps are 17% wider.", "lab_check": "We found no measured energy of H₂ in such a film, so that is unchecked. In crystalline ZnO, r²SCAN's harmonic H–H stretch was 1.4% under the one that measured lines imply.", "cell": {"atoms": "In42 Ga14 Zn14 O98", "side_Å": 12.91, "film's_density_g/cm³": 6.27}, "site": "cell 2, site 113, an O that was chosen beside its cell's widest void", "cell's_gap_eV": {"r²SCAN": 1.07, "HSE06": 2.12, "DD-PBE0": 2.9, "HISS": 3.01, "HSE06, relaxed": 2.19}, "charges": [{"charge": "0", "starting_structures": "33", "hydrogen_is": "H₂", "hydrogen": [{"nearest_O_Å": 2.312, "other_H_Å": 0.756, "Bader_charge_e": -0.03}, {"nearest_O_Å": 2.269, "other_H_Å": 0.756, "Bader_charge_e": 0.02}], "from_the_chosen_site_Å": 2.61, "film's_change": {"furthest_move": "O by 1.54 Å", "move_over_0.5_Å": "5 O", "bonds_broken": "3 In–O, 1 Ga–O and 1 Zn–O", "bonds_made": "2 In–O and 1 Ga–O"}, "atoms_within_3.5_Å_xyz": "H 0.19 -0.32 -0.03; H -0.19 0.32 0.03; In 0.65 -0.51 2.43; O -1.45 2.19 0.33; O 1.65 -2.09 -0.34; O -0.57 -0.01 -3.00; In -2.64 0.80 1.45; O 2.59 -0.02 1.84; O 2.39 0.28 -2.10; O 0.31 1.62 2.75; O -1.49 -0.41 2.85; O 1.11 2.93 -0.99; In 0.16 -3.18 -1.35; In 0.06 3.25 1.21; Ga 2.95 -1.31 -1.31", "H's_wavenumbers_cm⁻¹": [4160, 612, 524, 376, 316, 227], "formation_energy_eV": {"r²SCAN": -0.09, "HSE06": 0.03, "DD-PBE0": 0.03, "HISS": 0.06, "HSE06, relaxed": 0.03}, "a_lower_form_one_hop_away": {"hop": "from H₂ to one H on metal and a hydroxyl", "barrier_in_r²SCAN_eV": 0.35, "formation_energy_eV": {"r²SCAN": -0.45, "HSE06": -0.4, "DD-PBE0": -0.41, "HISS": -0.42, "HSE06, relaxed": -0.38}}, "to_add_for_a_free_energy_eV": {"for its H, against 0.05 bar of H₂": {"100 °C": 0.58}}}], "note_on_the_runs": "A run of rough relaxations has up to four, with the time of all and the steps of the longest.", "run_times": ["rough r²SCAN relaxations of a search, in our DFT code, 11 runs (168 to 170 atoms): 49 to 497 s each on 8 vCPUs (AMD EPYC, Intel Xeon).", "relaxations with a learned potential, and not DFT (170 atoms): 7 s on one shared H100.", "r²SCAN relaxation and single point, in our DFT code, 2 runs (168 to 170 atoms): 285 to 319 s each on 8 vCPUs (AMD EPYC).", "single points in HSE06, DD-PBE0, HISS, with the search for lower states, in our DFT code, 2 runs (168 to 170 atoms): 60 s each on one H200.", "HSE06 relaxation and single point, in our DFT code, 2 runs (168 to 170 atoms): 22 to 28 s each on one H200.", "r²SCAN force constants by finite differences, in our DFT code (170 atoms): 439 s on 8 vCPUs (AMD EPYC).", "the molecule H₂ in each method, in our DFT code (2 atoms): 46 s on one H200.", "rough r²SCAN relaxations of a search, in our DFT code (168 atoms): 108 s on 4 vCPUs (AMD EPYC).", "r²SCAN relaxation and single point, in our DFT code (168 atoms): 20 s on one H200.", "single points in r²SCAN, HSE06, DD-PBE0, HISS, with the search for lower states, in our DFT code (168 atoms): 138 s on one H200.", "single points in HSE06, with the search for lower states, in our DFT code (168 atoms): 41 s on one H200."]}